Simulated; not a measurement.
{"reaction": "[MoO(OH)(H₂O)₄]²⁺ + e⁻ ⇌ [Mo(OH)₃(H₂O)₃]⁺", "what": "Reduction of Mo(V) with only water's ligands, at a net charge of +2, to Mo(IV), with no proton", "about": "An equilibrium in water at 25 °C and infinite dilution, of the sort that decides what wet etches, cleans and polishes dissolve and keep in solution. A complex here has one central atom, and is given in its lowest form found, with whatever number of bound waters that has. Ions and ligands are crossed to fill series, so many of these species would really precipitate, polymerise or react further, or form too slowly to be seen, and none of that is considered.", "series": ["Reduction of M(V) with only water's ligands, at a net charge of +2, to M(IV), with no proton", "Reduction of Mo(V) with only water's ligands, at a net charge of q, to Mo(IV), with no proton"], "method": {"solvent": "There are two models of the water, both inside a continuum. The fuller one gives each solute 12 explicit outer waters, beyond any that are bound to its centre. The other has no outer waters. The continuum has no hydrogen bonds, and hydrates small or highly charged ions too weakly, so without outer waters a reaction that neutralises charge is often too favourable by many powers of ten.", "structures": "The learned potential OrbMol-v2, with a cheap continuum and corrections from DFT, searched the number of bound waters, the donors, the protons' places, the shape and the conformation. The lowest forms were then relaxed in B3LYP-D4 by PySCF, in C-PCM water with SMD's radii, with def2-SVP on H to F, def2-TZVP on heavier atoms (less the main groups' f functions), and diffuse functions on N, chalcogens and halogens. They were ranked by their free energy in ωB97M-V, the main method, less 8 kJ/mol for each bound water, which is our estimate of its gain from outer waters. The lowest was given outer waters, as were any close second and any likely form with one or two more bound waters, which may last only among outer ones. The lowest of those was then taken, by that method and the potential's vibrations, or by DFT's own where those were in doubt. It's used in every method. The model with no outer waters uses the form from which that cluster was begun, which needn't be its own lowest. Except under its clusters, a species is described below as it is with no outer waters.", "outer_waters": "The learned potential searched about 250 arrangements of the outer waters on that form, and B3LYP-D4 relaxed the whole of the likeliest cluster in which the solute keeps its protons and ligands. Its vibrations are from one-sided differences of DFT's forces, less the potential's estimate of their anharmonic error. A solute X has the chemical potential of X(H₂O)₁₂, less that of (H₂O)₁₂ at a twelfth of the liquid's concentration. One minimum so stands for the liquid's many arrangements. Bound waters may come off as it relaxes, which leaves more than 12 outer ones, and those further ones are subtracted at water's own chemical potential. The solute's conformation isn't searched again among the waters, so it may keep an inner hydrogen bond that they would really open. A free ligand, or an ion with only water's ligands, usually has the mean of two or three independent searches. Any CCSD(T) value with outer waters is ωB97M-V's, plus what CCSD(T) changes in the reaction without them, in which each proton is for this counted as H₃O⁺ less H₂O. There is none if a species has another form among the waters.", "free_energies": "All methods share the terms for nuclear motion: a rigid rotor with B3LYP-D4's unscaled harmonic vibrations, from differences of its forces, with Grimme's free-rotor entropy for modes under about 100 cm⁻¹. Small imaginary wavenumbers, which waters' nearly free turns often give, count as real. The terms include the spin's multiplicity and the symmetry number, which for a complex and its clusters is that of its donors on the nearest ideal polyhedron, halved if it's chiral and its ligand isn't. A linear complex has the whole molecule's, if that is larger. Other forms, conformers and orbital degeneracy aren't counted. Solutes are at 1 mol/L, and water is the pure liquid.", "stand_ins": "So it searched again, with a closed-shell element standing in for the centre, for the outer waters of [MoO(OH)(H₂O)₄]²⁺, and for the outer waters of [Mo(OH)₃(H₂O)₃]⁺. DFT relaxed both results with the real element, and the second was taken if it was clearly lower or a new form.", "energies": "Final energies are single points by PySCF, in the def2-TZVPD basis with density fitting, in SMD's continuum of water at 25 °C, with SMD18's radii for Br and I and at least 2 Å for each metal. Elements past Kr have def2's scalar-relativistic core potentials, and there is no other relativity, no spin–orbit coupling and no counterpoise correction. The second continuum is C-PCM, with 1.2 times the van der Waals radii (1.32 Å for H, and at least 2.4 Å for metals) and no surface tensions. The values in a vacuum are on the same structures. There most ions with two or more negative charges don't bind their last electrons, which only the basis holds in. Open shells are unrestricted. Several fillings of the centre's open shell were tried where its levels lie close.", "water": "With outer waters, a water molecule's chemical potential is the step from (H₂O)₁₂ to (H₂O)₁₃, by the means of about 16 searches of each. Without them, it's that of one molecule in the continuum, at 55.34 mol/L.", "protons": "With outer waters, the proton's chemical potential is calculated, as the step from (H₂O)₁₂ to H⁺(H₂O)₁₂. Without them it isn't calculated: its hydration free energy is −1112.5 kJ/mol, which Tissandier and colleagues derived from measurements (as given by Kelly, Cramer and Truhlar, J. Phys. Chem. B 111, 408).", "electrons": "The electron is at the standard hydrogen electrode, with H₂ gas at 1 bar calculated in the same method.", "properties": "Charges, spins and Wiberg's bond orders are of ωB97M-V's orbitals in SMD, in intrinsic atomic orbitals that are built on the free atoms' Hartree–Fock orbitals. The frontier levels are that calculation's too, where the lowest empty one is often a diffuse state, and the dipole is about the centre of mass.", "tests": "Of 464 species that were searched again with twice the starts, 13 came out over 14 kJ/mol lower with outer waters, which is 2.5 powers of ten in a constant, and 13 as much higher. The largest fall was 25 kJ/mol. Of 925 searches of outer waters on ions that had several, 1 ended over 25 kJ/mol above their middle one, or the lower of two. Such a stray is left out, but wouldn't be noticed in a complex with a ligand, which nearly always has only one. In 189 reactions with no outer waters, ωB97M-V/def2-QZVPPD was 2.9 kJ/mol from the main method on average (4.2% of their free energies' mean size). In 189 reactions with no outer waters, ωB97M-V by Psi4 was 0.9 kJ/mol from the main method on average (1.3% of their free energies' mean size).", "runs": "The runs below include those on rival forms, whose warnings needn't apply to the forms that are used."}, "results": [{"model": "with 12 outer waters", "equation": "[MoO(OH)(H₂O)₄]²⁺ + e⁻ ⇌ [Mo(OH)₃(H₂O)₃]⁺", "known_error": "Against 76 potentials that were measured, or follow from measured constants, ωB97M-V's values with 12 outer waters were 0.20 V off on average (34% of their mean size), with a mean error of +0.12. The other methods' average misses were: PBE0-D3(BJ) 0.19, r²SCAN-D4 0.31, CCSD(T) 0.08 (on 12). Between like-charged cases that differ only in the ion or the ligand, the 104 changes were off by 35% of their measured mean size, and 96% of the 83 of 0.2 V or more had the right sign. Within one oxidation state, the 46 changes were off by 14% of their measured mean size, and 100% of the 35 of 0.2 V or more had the right sign. The check of ωB97M-V, whose marks were 0.3 V, 50% and 85%, was passed. For the 13 with this case's charges, the mean error was +0.08, with a standard deviation of 0.17. For the 47 with only water's ligands, the mean error was +0.14, with a standard deviation of 0.27. Too few have this ion to give an error for those.", "scatter": "Independent searches of one solute's outer waters scatter by about 6 kJ/mol, which here is a standard deviation of about 0.05 in the value.", "standard potential against the hydrogen electrode, in V": {"ωB97M-V": 0.0, "PBE0-D3(BJ)": 0.01, "r²SCAN-D4": -0.25}, "agreement": "The 3 methods differ in sign, and span 0.26. They share the structures and the model of the water, whose errors aren't in that spread."}, {"model": "with no outer waters", "equation": "[MoO(OH)(H₂O)₄]²⁺ + e⁻ ⇌ [Mo(OH)₃(H₂O)₃]⁺", "known_error": "Against 76 potentials that were measured, or follow from measured constants, ωB97M-V's values with no outer waters were 0.47 V off on average (83% of their mean size), with a mean error of +0.43. The other methods' average misses were: PBE0-D3(BJ) 0.36, r²SCAN-D4 0.27, LC-ωPBE-D3(BJ) 0.44, CCSD(T) 0.29 (on 12). Between like-charged cases that differ only in the ion or the ligand, the 104 changes were off by 29% of their measured mean size, and 99% of the 83 of 0.2 V or more had the right sign. Within one oxidation state, the 46 changes were off by 18% of their measured mean size, and 100% of the 35 of 0.2 V or more had the right sign. The check of ωB97M-V, whose marks were 0.3 V, 50% and 85%, was missed. For the 13 with this case's charges, the mean error was +0.54, with a standard deviation of 0.17. For the 47 with only water's ligands, the mean error was +0.43, with a standard deviation of 0.37. Too few have this ion to give an error for those.", "standard potential against the hydrogen electrode, in V": {"ωB97M-V": 0.42, "PBE0-D3(BJ)": 0.22, "r²SCAN-D4": 0.04, "LC-ωPBE-D3(BJ)": 0.31}, "agreement": "The 4 methods agree in sign, and span 0.38, or 90% of ωB97M-V's value. They share the structures and the model of the water, whose errors aren't in that spread.", "in_another_continuum": {"ωB97M-V in C-PCM": 0.79}}], "free_energy's_parts_kJ_per_mol, with H₂ as the reductant": {"ωB97M-V energy in a vacuum": 445.2, "ωB97M-V SMD solvation": 646.4, "the protons' cited hydration": -1112.5, "B3LYP-D4 nuclear motion, with spin and symmetry": -19.2, "total with no outer waters": -40.1, "ωB97M-V change to the model with outer waters": 40.4, "total with 12 outer waters": 0.3}, "species": [{"species": "[MoO(OH)(H₂O)₄]²⁺", "spin": "doublet", "spins_tried": ["doublet"], "ωB97M-V_⟨S²⟩": 0.757, "coordination_number": 6, "shape": "distorted octahedral", "opposite_each_other": ["H₂O and H₂O", "H₂O and O", "H₂O and OH"], "bonds_to_the_centre": [{"donor": "O", "B3LYP-D4_lengths_Å": [1.663], "ωB97M-V_bond_orders": [2.04]}, {"donor": "OH", "B3LYP-D4_lengths_Å": [1.886], "ωB97M-V_bond_orders": [0.9]}, {"donor": "H₂O", "B3LYP-D4_lengths_Å": [2.085, 2.088, 2.197, 2.273], "ωB97M-V_bond_orders": [0.4, 0.4, 0.3, 0.23]}], "ωB97M-V_charges_e": {"Mo": 1.86, "OH": -0.35, "H₂O, on average": 0.23, "O": -0.43}, "ωB97M-V_spin_on_the_centre": 1.01, "most_positive_proton": {"on": "O", "ωB97M-V_charge_e": 0.464, "B3LYP-D4_bond_length_Å": 0.975}, "ωB97M-V_levels_eV": {"highest filled": -10.35, "lowest empty": -1.22}, "ωB97M-V_dipole_D": 12.76, "ωB97M-V_SMD_solvation_energy_kJ_per_mol": -1037.6, "B3LYP-D4_zero_point_energy_kJ_per_mol": 304.8, "symmetry_number": 1, "searched": {"relaxations by the learned potential": 264, "constitutions ranked by DFT": 6, "forms that DFT began to relax": 6}, "B3LYP-D4_harmonic_wavenumbers_cm⁻¹": "84 101 116 136 155 166 167 187 190 212 233 239 271 286 308 316 328 343 388 420 467 470 611 653 688 721 748 909 1025 1575 1582 1591 1596 3686 3689 3719 3723 3727 3765 3765 3798 3802", "B3LYP-D4_atoms_Å": "Mo 0.000 0.000 0.000; O -1.436 1.222 0.037; O 0.821 0.918 1.911; O 1.232 1.466 -0.826; O -1.112 -1.143 1.348; O 1.790 -1.193 0.449; O -0.201 -0.939 -1.358; H -1.384 2.092 -0.399; H 1.756 1.184 1.943; H 0.632 0.473 2.755; H 0.950 2.399 -0.853; H 2.196 1.438 -0.678; H -0.667 -1.741 1.977; H -1.901 -0.769 1.782; H 2.122 -1.256 1.361; H 1.847 -2.083 0.059", "its_clusters_with_outer_waters": [{"hydrogen_bonds_given_to_the_outer_waters": 9, "hydrogen_bonds_taken_from_them": 2, "ωB97M-V_charge_on_them_e": 0.77, "B3LYP-D4_bonds_to_the_centre_Å": {"O": [1.675], "OH": [1.915], "H₂O": [2.059, 2.076, 2.164, 2.26]}, "ωB97M-V_chemical_potential_less_that_with_no_outer_waters_kJ_per_mol": -69.9}, {"hydrogen_bonds_given_to_the_outer_waters": 8, "hydrogen_bonds_taken_from_them": 1, "ωB97M-V_charge_on_them_e": 0.8, "B3LYP-D4_bonds_to_the_centre_Å": {"O": [1.673], "OH": [1.917], "H₂O": [2.048, 2.061, 2.121, 2.356]}, "ωB97M-V_chemical_potential_less_that_with_no_outer_waters_kJ_per_mol": -72.0}, {"hydrogen_bonds_given_to_the_outer_waters": 9, "hydrogen_bonds_taken_from_them": 1, "ωB97M-V_charge_on_them_e": 0.79, "B3LYP-D4_bonds_to_the_centre_Å": {"O": [1.671], "OH": [1.923], "H₂O": [2.066, 2.069, 2.107, 2.319]}, "ωB97M-V_chemical_potential_less_that_with_no_outer_waters_kJ_per_mol": -70.8}], "the_first_cluster's_B3LYP-D4_atoms_Å": "Mo 0.000 0.000 0.000; O -1.661 0.949 -0.073; O 0.414 1.042 1.962; O 0.990 1.664 -0.749; O -0.927 -1.351 1.248; O 1.898 -0.831 0.625; O 0.053 -0.881 -1.424; H -1.742 1.891 0.223; H 1.081 1.769 2.028; H -0.378 1.311 2.499; H 0.741 2.597 -0.404; H 1.991 1.586 -0.731; H -0.385 -1.999 1.795; H -1.765 -1.092 1.767; H 2.076 -0.802 1.613; H 1.985 -1.805 0.379; O -2.018 3.370 1.132; H -2.074 2.911 2.004; H -2.842 3.867 1.023; O 0.580 -3.000 2.634; H 1.191 -2.356 3.066; H 0.176 -3.525 3.343; O 2.183 -0.896 3.257; H 3.061 -0.793 3.705; H 1.659 -0.105 3.465; O 0.477 3.991 0.211; H -0.429 3.896 0.589; H 1.083 3.901 0.977; O -1.845 1.688 3.266; H -1.869 1.870 4.217; H -2.376 0.863 3.117; O 4.619 -0.734 4.444; H 5.249 -0.171 3.968; H 4.602 -0.372 5.345; O 1.910 -3.429 0.242; H 1.471 -3.561 1.111; H 2.770 -3.871 0.316; O -4.261 -2.439 4.152; H -3.843 -3.314 4.119; H -4.229 -2.190 5.089; O 3.559 1.081 -0.609; H 3.281 0.290 -0.102; H 4.094 1.606 0.006; O -3.057 -0.612 2.518; H -3.667 -0.439 1.759; H -3.493 -1.276 3.107; O -4.187 -0.051 0.117; H -3.295 0.339 -0.063; H -4.809 0.688 0.033; O 2.228 3.063 2.185; H 2.383 3.412 3.077; H 3.110 2.861 1.831"}, {"species": "[Mo(OH)₃(H₂O)₃]⁺", "spin": "triplet", "spins_tried": ["triplet", "singlet"], "ωB97M-V_⟨S²⟩": 2.008, "coordination_number": 6, "shape": "distorted octahedral", "opposite_each_other": ["H₂O and H₂O", "H₂O and OH", "OH and OH"], "bonds_to_the_centre": [{"donor": "OH", "B3LYP-D4_lengths_Å": [1.906, 1.944, 1.944], "ωB97M-V_bond_orders": [0.88, 0.78, 0.77]}, {"donor": "H₂O", "B3LYP-D4_lengths_Å": [2.149, 2.158, 2.301], "ωB97M-V_bond_orders": [0.35, 0.34, 0.23]}], "ωB97M-V_charges_e": {"Mo": 1.73, "H₂O, on average": 0.19, "OH, on average": -0.44}, "ωB97M-V_spin_on_the_centre": 1.89, "most_positive_proton": {"on": "O", "ωB97M-V_charge_e": 0.448, "B3LYP-D4_bond_length_Å": 0.974}, "ωB97M-V_levels_eV": {"highest filled": -8.983, "lowest empty": 0.223}, "ωB97M-V_dipole_D": 11.06, "ωB97M-V_SMD_solvation_energy_kJ_per_mol": -391.2, "B3LYP-D4_zero_point_energy_kJ_per_mol": 300.4, "symmetry_number": 2, "searched": {"relaxations by the learned potential": 660, "constitutions ranked by DFT": 32, "forms that DFT began to relax": 18}, "other_forms": [{"form": "[MoO(OH)(H₂O)₄]⁺", "spin": "singlet", "shape": "octahedral", "donors": {"H₂O": 4, "OH": 1, "O": 1}, "free_energy_above_it_with_no_outer_waters_kJ_per_mol": {"ωB97M-V": 3.2, "PBE0-D3(BJ)": 23.1, "r²SCAN-D4": 37.3, "LC-ωPBE-D3(BJ)": 23.2}}, {"form": "[Mo(OH)₃(H₂O)₂]⁺", "spin": "triplet", "shape": "trigonal bipyramidal", "donors": {"H₂O": 2, "OH": 3}, "free_energy_above_it_with_no_outer_waters_kJ_per_mol": {"ωB97M-V": -0.7, "PBE0-D3(BJ)": -5.9, "r²SCAN-D4": 0.6, "LC-ωPBE-D3(BJ)": -3.6}}], "B3LYP-D4_harmonic_wavenumbers_cm⁻¹": "69 88 105 141 149 158 174 189 208 215 227 251 284 306 338 384 386 400 401 479 487 559 591 617 649 686 707 784 800 824 1566 1586 1602 3713 3716 3734 3743 3757 3760 3784 3787 3825", "B3LYP-D4_atoms_Å": "Mo 0.000 0.000 0.000; O -1.143 -1.146 -1.427; O -1.133 -0.698 1.417; O 1.499 -0.026 -1.237; O 1.131 -1.898 0.642; O -0.955 1.551 -0.559; O 1.131 1.164 1.408; H -1.687 -1.869 -1.067; H -0.647 -1.524 -2.175; H -0.876 -0.553 2.343; H 2.364 0.300 -0.938; H 1.008 -2.183 1.563; H 2.087 -1.913 0.475; H -0.719 2.389 -0.124; H 0.942 1.014 2.352; H 2.100 1.142 1.315", "forms_compared_with_outer_waters": {"about": "Each is from its own search, and as DFT left it. Their free energies are by ωB97M-V and the learned potential's vibrations, and are unsure by about 10 kJ/mol. ", "forms": [{"form": "[Mo(OH)₃(H₂O)₃]⁺", "spin": "triplet", "shape": "octahedral", "donors": {"H₂O": 3, "OH": 3}, "free_energy_kJ_per_mol": 0}, {"form": "[MoO(OH)(H₂O)₄]⁺", "spin": "singlet", "shape": "octahedral", "donors": {"H₂O": 4, "OH": 1, "O": 1}, "free_energy_kJ_per_mol": 4}]}, "its_clusters_with_outer_waters": [{"hydrogen_bonds_given_to_the_outer_waters": 8, "hydrogen_bonds_taken_from_them": 4, "ωB97M-V_charge_on_them_e": 0.33, "B3LYP-D4_bonds_to_the_centre_Å": {"OH": [1.906, 1.951, 1.993], "H₂O": [2.134, 2.139, 2.269]}, "ωB97M-V_chemical_potential_less_that_with_no_outer_waters_kJ_per_mol": -36.2}, {"hydrogen_bonds_given_to_the_outer_waters": 8, "hydrogen_bonds_taken_from_them": 5, "ωB97M-V_charge_on_them_e": 0.31, "B3LYP-D4_bonds_to_the_centre_Å": {"OH": [1.9, 1.962, 1.987], "H₂O": [2.118, 2.148, 2.288]}, "ωB97M-V_chemical_potential_less_that_with_no_outer_waters_kJ_per_mol": -39.0}], "the_first_cluster's_B3LYP-D4_atoms_Å": "Mo 0.000 0.000 0.000; O -1.244 -1.070 -1.372; O -1.020 -0.920 1.385; O 1.380 0.277 -1.410; O 1.381 -1.774 0.308; O -1.053 1.550 -0.350; O 1.134 1.019 1.493; H -0.947 -2.012 -1.480; H -1.385 -0.684 -2.289; H -0.694 -0.813 2.299; H 2.316 0.122 -1.168; H 1.346 -2.233 1.194; H 2.328 -1.535 0.147; H -0.807 2.357 0.135; H 1.137 0.522 2.357; H 2.082 1.280 1.304; O 1.588 2.972 -2.120; H 1.452 2.038 -1.836; H 1.736 2.905 -3.091; O 3.678 1.680 1.064; H 3.775 2.450 0.434; H 4.164 1.918 1.868; O 1.125 -3.073 2.626; H 1.745 -3.819 2.809; H 0.265 -3.469 2.350; O 3.821 3.630 -0.763; H 3.701 4.523 -0.405; H 2.998 3.447 -1.296; O 1.156 -0.037 -4.048; H 1.580 -0.858 -4.338; H 1.278 0.005 -3.056; O 2.874 -5.121 3.182; H 3.757 -4.787 3.405; H 3.022 -5.708 2.423; O -1.325 -3.644 1.419; H -1.341 -2.656 1.374; H -1.018 -3.896 0.528; O -1.543 -0.022 -3.770; H -0.590 -0.051 -4.040; H -2.008 -0.604 -4.390; O -0.134 -3.518 -1.220; H 0.226 -4.014 -1.970; H 0.628 -3.063 -0.797; O 1.922 2.470 -4.857; H 2.851 2.486 -5.133; H 1.721 1.519 -4.681; O 3.777 -0.673 -0.257; H 3.944 0.145 0.271; H 4.631 -0.977 -0.597; O 0.829 -0.558 3.616; H 1.009 -0.407 4.555; H 1.044 -1.504 3.427"}], "run_times": ["a search by a learned potential (OrbMol-v2, with a cheap continuum), with single points by B3LYP-D4 in C-PCM water in PySCF, 4 runs (3 to 19 atoms): 18 to 208 s each on 8 vCPUs (AMD EPYC, Intel Xeon).", "relaxation of the likeliest forms by B3LYP-D4 in C-PCM water, in PySCF, 4 runs (16 atoms): 326 to 643 s each on 8 vCPUs (AMD EPYC).", "a search by a learned potential (OrbMol-v2, with a cheap continuum), with single points and forces by B3LYP-D4 in C-PCM water in PySCF, 4 runs (19 atoms): 149 to 316 s each on 8 vCPUs (AMD EPYC, Intel Xeon).", "relaxation of the likeliest forms by B3LYP-D4 in C-PCM water, in PySCF (3 atoms): 17 s on 4 vCPUs (AMD EPYC).", "vibrations by B3LYP-D4 in C-PCM water, in PySCF, 2 runs (2 to 3 atoms): 5 to 7 s each on 4 vCPUs (AMD EPYC).", "def2-TZVPD single points in PySCF, in four functionals in SMD water, and in ωB97M-V also in C-PCM and a vacuum, 11 runs (2 to 16 atoms): 5 to 571 s each on 4 vCPUs (AMD EPYC, Intel Xeon).", "vibrations by B3LYP-D4 in C-PCM water, in PySCF, 4 runs (13 to 16 atoms): 185 to 374 s each on 16 vCPUs (AMD EPYC, Intel Xeon).", "a search of outer waters by a learned potential (OrbMol-v2, with a cheap continuum), 7 runs (52 atoms): 592 to 1,566 s each on 32 vCPUs (AMD EPYC, Intel Xeon).", "relaxation with outer waters by B3LYP-D4 in C-PCM water, in PySCF, 14 runs (52 atoms): 726 to 2,013 s each on 16 vCPUs (AMD EPYC, Intel Xeon).", "a search of outer waters by a learned potential (OrbMol-v2, with a cheap continuum), with a closed-shell stand-in for the centre, 7 runs (52 atoms): 836 to 1,684 s each on 32 vCPUs (AMD EPYC, Intel Xeon).", "vibrations with outer waters by B3LYP-D4 in C-PCM water, in PySCF, 15 runs (52 atoms): 1,179 to 2,744 s each on 32 vCPUs (AMD EPYC, Intel Xeon).", "def2-TZVPD single points in PySCF, in three functionals in SMD water, 7 runs (52 atoms): 1,288 to 2,012 s each on 16 vCPUs (AMD EPYC, Intel Xeon).", "relaxation by B3LYP-D4 in C-PCM water, in PySCF (2 atoms): 17 s on 4 vCPUs (AMD EPYC)."]}